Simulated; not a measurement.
{"formula": "AgScSeS", "space_group": "Cm", "property": "spin–orbit splittings at the band edges", "method": {"name": "r²SCAN with spin–orbit coupling", "program": "dft", "known_error": "In our tests on 11 semiconductors with no atom heavier than tellurium, r²SCAN's split-off energies were typically 5% under the measured ones (in Carrier and Wei, arXiv:cond-mat/0403409), while its gaps are usually too narrow, and its spin splittings have had only one test against measurement (Sakano et al., arXiv:1205.3005)."}, "notes": ["The bands, and so the gap, were made self-consistent with spin–orbit coupling, with no atom moved.", "Coordinates of k are in the reciprocal axes of the conventional cell.", "The remaining notes are on the crystal's structure and ground state.", "r²SCAN puts Cu's and Ag's filled d levels too high, so such a compound's gap is typically 0.6 to 1.1 eV too narrow, and can close."], "values": {"r²SCAN_gap_without_the_coupling_eV": 1.06, "r²SCAN_gap_with_the_coupling_eV": 1.04, "valence_top_at": "zone-boundary point k = (0, 0, 0.5)", "conduction_bottom_at": "zone-boundary point k = (1, 0, −0.5)", "valence_spin_splitting_meV": 0, "valence_spin_splitting_coefficient_α_eV_Å": 0.13, "conduction_spin_splitting_meV": 0, "conduction_spin_splitting_coefficient_α_eV_Å": "under 0.05"}, "structure": {"cell": {"a": 6.68, "b": 3.797, "c": 6.596, "beta": 95.66}, "sites": [["Ag", "2a", 0, 0, 0], ["Sc", "2a", 0.0707, 0, 0.5129], ["Se", "2a", 0.7131, 0, 0.2711], ["S", "2a", 0.4201, 0, 0.7208]], "relaxed_in": "r²SCAN", "starting_structure": "a calculated one from the Alexandria database"}, "ground_state": {"method": "r²SCAN", "program": "dft", "energy_above_hull_meV_per_atom": 29, "magnetic_order": "none"}, "notes_on_the_results": {"notes": ["Without the coupling, neither edge is a threefold level that lies clear of the other bands, so no split-off energy is given.", "Spins at the valence edge: the band's two branches lie within 1 meV of each other. Near the zone-boundary point k = (0, 0, 0.5) they part by 2αk, with a linear coefficient α of 0.13 eV Å along [0 1 0], 0.06 roughly along [0 0 1], and next to nothing at right angles to both. The spins mix Rashba's pattern with Dresselhaus's. Their component along any one axis makes up at most 86% of their squared length, with each direction of k weighted by its splitting squared. Rashba's pattern makes up 15% of the spins' squared length, with the same weights.", "Spins at the conduction edge: the band's two branches lie within 1 meV of each other. Near the zone-boundary point k = (1, 0, −0.5) they have no splitting that is linear in k, or one with a coefficient under 0.05 eV Å. The fit gives about 0.033, which is too small to be resolved here."]}, "run_times": {"this_property": ["r²SCAN+SOC single point with band energies (4 atoms, 108 k-points, with a search for the band edges over many further k-points): 11 s on 16 vCPUs (AMD EPYC)."]}}